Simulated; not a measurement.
{"formula": "ZnInPS", "space_group": "R3m", "property": "point defect", "of": {"defect": "Li on Zn's site"}, "method": {"name": "HSE06 supercell at one k-point, with the atoms held where r²SCAN left them after a search in PBEsol, and corrected for its size", "program": "VASP 6.6.1, with our DFT code for the band gap and the permittivities, and pydefect 0.10.1 for the correction"}, "notes": ["Charges from +1 to −1 were calculated, in a supercell of 48 atoms whose images lie 10.6 Å apart. There, at one mean-value k-point, away from Γ, VASP relaxed ten defect structures with PBEsol, and then, with r²SCAN, the best at each charge that the defect held. A relaxation stops, often at its first step in the second functional, once it is predicted to gain under 4 meV more in the first or 8 meV in the second, and that gain is counted. One that runs out of steps may have up to 50 meV left. The size correction (after Kumagai and Oba) uses a static permittivity of 10.3 to 11.5 by axis.", "Only the nearest neighbours are listed, so longer bonds may be left out.", "A shallow level's depth isn't the hybrid's own, since the model takes its mass and permittivity from the study in r²SCAN.", "The remaining notes are on the crystal's structure and ground state.", "The gap in r²SCAN is typically 20 to 30% too narrow, by our tests."], "caution": "Some of these results are doubtful; see the notes after them.", "values": {"host_band_gap_eV": 1.69, "stable_charges": [0, -1], "transition_levels": [{"charges": "0/-1", "above_valence_band_eV": 0.05, "below_conduction_band_eV": 1.64, "kind": "shallow acceptor"}]}, "structure": {"cell": {"a": 4.033, "c": 19.538}, "sites": [["Zn", "3a", 0, 0, 0], ["In", "3a", 0, 0, 0.4977], ["P", "3a", 0, 0, 0.1196], ["S", "3a", 0, 0, 0.6279]], "relaxed_in": "r²SCAN", "starting_structure": "a calculated one from the Alexandria database"}, "ground_state": {"method": "r²SCAN", "program": "our DFT code", "energy_above_hull_meV_per_atom": 67, "magnetic_order": "none"}, "notes_on_the_results": {"notes": ["VASP then ran HSE06 on two of the defect's structures and on the perfect cell, with the atoms held. Those are the states that were stable in r²SCAN or might become so, and the hybrid hasn't tested any other charge. The valence-band top is the perfect cell's highest level, moved by r²SCAN's step from its k-point to the true top, and the gap of 1.7 eV is HSE06's by our DFT code.", "As the Fermi level rises through the gap, the defect's charge goes from 0 to −1. (0/−1) is shallow: no deeper state of its hole was found, and a hydrogen-like model with a calculated band mass of 0.48 free-electron masses binds it by roughly 0.054 eV. No positive state was found to be stable in the gap.", "Counting from the valence-band top, the study from r²SCAN's energies, in the same gap, has (0/−1) shallow, about 0.054 eV from the valence-band top by a hydrogen-like model.", "At a charge of −1, it has 1 P at 2.46 Å and 3 S at 2.52 Å, where Zn had 1 P at 2.34 Å and 3 S at 2.45 Å.", "In HSE06 some of the charge is in a band at a charge of 0, so that state is left out.", "These further numbers aren't settled. A state at a charge of 0 isn't counted, since some of the charge is in a band. If it is counted, then by HSE06's own states, at 0 and −1, (0/−1) lies 0.03 eV above the valence-band top. The energy of so spread a hole depends on the cell. At its one k-point, the perfect crystal's highest filled level lies 0.30 eV below the valence-band top, and the hole gains up to 0.12 eV by exchange with itself."], "on_the_method": {"known_error": "Only two deep acceptors' levels were checked, which were 0.06 and 0.13 eV deeper than measured."}}, "run_times": {"this_property": ["Our DFT code, r²SCAN single point (4 atoms, 108 k-points): 3 s on 4 vCPUs (AMD EPYC).", "Our DFT code, HSE06 single point (4 atoms, 196 k-points): 11 s on 16 vCPUs (AMD EPYC).", "Our DFT code, r²SCAN single point with band energies (4 atoms, 196 k-points, bands at 4 k-points): 3 s on 4 vCPUs (AMD EPYC).", "Our DFT code, r²SCAN DFPT Γ-point phonons, permittivity and Born charges with their ground state (4 atoms, 256 k-points, 864-point k-mesh for the density and further k-points of its own for the field's response): 21 s on 16 vCPUs (AMD EPYC).", "pydefect, finite-size charge corrections, 10 runs: 2 to 3 s each on 4 vCPUs (AMD EPYC), summing to 28 s.", "Its runs, timed or not, include those on the perfect crystal, and the semilocal search for the defect's structures."]}}